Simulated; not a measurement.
{"formula": "CaAgScS3", "space_group": "P2_1/m", "property": "point defect", "of": {"defect": "N on S's site", "site": ["S", "2e", 0.567, 0.25, 0.3654]}, "method": {"name": "r²SCAN supercell at one k-point, searched from several starting structures in PBEsol, corrected for its size, and set against HSE06's band edges", "program": "VASP 6.6.1, with our DFT code for the band edges and the permittivity, and pydefect 0.10.1 for the correction", "known_error": "Twenty-four acceptors' levels were 0.26 eV from measured ones on average, and mostly too deep; formation energies were 0.5 eV off for Schottky and Frenkel pairs, nearly all in halides, and a like calculation of neutral oxygen vacancies was 0.8 eV off."}, "notes": ["Charges from +1 to −1 were calculated, in a supercell of 48 atoms whose images lie 10.0 Å apart. There, at one mean-value k-point, away from Γ, VASP relaxed twelve defect structures with PBEsol, and then, with r²SCAN, the best at each charge that the defect held. A relaxation stops, often at its first step in the second functional, once it is predicted to gain under 4 meV more in the first or 8 meV in the second, and that gain is counted. One that runs out of steps may have up to 50 meV left. The size correction (after Kumagai and Oba) uses a static permittivity of 16 to 30 by axis. Of three sites it is on the one that is lowest at a charge of −1, by 0.87 and 1.54 eV in PBEsol. Its other charges were started only there, and on another site its levels may differ.", "Only the nearest neighbours are listed, so longer bonds may be left out.", "The remaining notes are on the crystal's structure and ground state.", "r²SCAN puts Cu's and Ag's filled d levels too high, so such a compound's gap is typically 0.6 to 1.1 eV too narrow, and can close."], "caution": "Some of these results are doubtful; see the notes after them.", "values": {"host_band_gap_eV": 1.56, "stable_charges": [0, -1], "transition_levels": [{"charges": "0/-1", "above_valence_band_eV": 0.02, "below_conduction_band_eV": 1.54, "kind": "shallow acceptor"}], "formation_energy_with_fermi_level_at_valence_band_top_eV": {"0": 2.93, "-1": 2.95}, "formation_energy_with_fermi_level_in_mid_gap_eV": 2.17, "growth_for_these_energies": {"favours_the_defect": "most", "chemical_potentials_from_elements_at_0_K_eV": {"N": -1.03, "S": -0.4}, "in_equilibrium_with": ["the phases into which the crystal would decompose, in its place", "elemental Ag", "N₂ gas at 1000 K and 1 bar", "solid CaS from the Materials Project", "solid AgScS₂ from the Materials Project", "solid CaSc₂S₄ from the Materials Project"]}}, "structure": {"cell": {"a": 7.275, "b": 3.821, "c": 9.247, "beta": 106.5}, "sites": [["Ag", "2e", 0.112, 0.25, 0.0909], ["Ca", "2e", 0.26, 0.25, 0.7899], ["Sc", "2e", 0.6886, 0.25, 0.6536], ["S", "2e", 0.0659, 0.25, 0.3445], ["S", "2e", 0.567, 0.25, 0.3654], ["S", "2e", 0.6905, 0.25, 0.9583]], "relaxed_in": "r²SCAN", "starting_structure": "a calculated one from the Open Quantum Materials Database"}, "ground_state": {"method": "r²SCAN", "program": "our DFT code", "energy_above_hull_meV_per_atom": 80, "magnetic_order": "none"}, "notes_on_the_results": {"notes": ["Aligned by the mean electrostatic potential, HSE06's valence-band top lies 0.38 eV below r²SCAN's, and its conduction-band bottom 0.25 eV above r²SCAN's, whose gap is 0.93 eV with the supercell's settings. Unless it is said below, a deep level stays put while those edges move, so its depth changes by that edge's shift.", "The level (0/−1) is shallow: no deeper state of its hole was found by a search that began in PBEsol, and a hydrogen-like model with a calculated band mass of 0.56 free-electron masses binds it by roughly 0.017 eV.", "At a charge of −1, it has 3 Sc at 2.00 to 2.10 Å, where S had 3 Sc at 2.56 to 2.64 Å and 2 Ca at 2.89 Å (of which 2 Ca are now 3.10 Å away), and lies 0.3 Å off the site.", "These energies put the crystal 80 meV per atom above its competing phases of other formulas, so it is taken as level with them, which narrows the chemical potentials' range or fixes them.", "At a charge of +1 at least one starting structure didn't settle, or rearranged the whole cell, and is left out.", "With the Fermi level at the valence-band top, the formation energy is 4.13 eV at a charge of +1. By these runs that charge is never stable, and in a larger cell the defect may not keep it.", "N₂ is taken as no richer than at 1000 K and 1 bar, and all else is at 0 K. No growth is in equilibrium with so unstable a crystal. Its own atoms' chemical potentials are on average 0.08 eV higher than those that are used, and one element's may be many times that, which would shift the formation energies, but not the levels."]}, "run_times": {"this_property": ["Our DFT code, r²SCAN single point (12 atoms, 36 k-points): 8 s on 4 vCPUs (AMD EPYC).", "Our DFT code, HSE06 single point with band energies (12 atoms, 70 k-points, bands at 2 k-points): 2.1 min on 16 vCPUs (AMD EPYC).", "Our DFT code, r²SCAN single point with band energies (12 atoms, 80 k-points, bands at 4 k-points): 8 s on 4 vCPUs (AMD EPYC).", "Our DFT code, r²SCAN DFPT Γ-point phonons, permittivity and Born charges with their ground state (12 atoms, 96 k-points, further k-points of its own for the field's response): 1.7 min on 16 vCPUs (AMD EPYC).", "pydefect, finite-size charge corrections, 18 runs: 2 to 4 s each on 4 vCPUs (AMD EPYC), summing to 48 s.", "Its runs, timed or not, include those on the perfect crystal, and any on an element, but not those behind its hull of competing phases."]}}